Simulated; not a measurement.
{"material": "amorphous Al₆₉Y₃₁ oxide", "family": "silicate glasses and oxynitrides", "design": {"base": "Al", "second": "Y", "second_percent": 31, "third": null, "third_percent": 0, "fourth": null, "fourth_percent": 0, "nitrogen": 0}, "nominal_atomic_percent": {"Al": 27.6, "O": 60.0, "Y": 12.4}, "method": "One cell of this glass, which learned potentials quenched from the melt and DFT then relaxed. One cell's values scatter about the glass's. Springs kept the hot anions from pairing. So fast a quench leaves more disorder than a real glass has, and the composition may really crystallise or unmix. VASP then calculated the cells in r²SCAN+rVV10 at one k-point, without spin. A cell counts as relaxed if no force is over 0.15 eV/Å. A learned potential proposes how the ions follow a strain or a field, and directions in which it slides are pinned. That can leave one cell's modulus a fifth too high. The moduli are Voigt's averages, an upper bound. Neighbours are counted within 1.32 times the cation's usual distance to its three nearest anions, and their means are over the cations. The mean bond length averages each kind of bond's median. The formation energy is from the elements' crystals and molecules, whose runs had their own cutoff and k-meshes, with no correction. The electrons' responses are plain r²SCAN's. The spectrum is of independent electrons on a finer mesh, with the empty bands raised by HSE06's shift. Tauc's line is fitted where α is 30,000 to 200,000 per cm, and no gap is given where it ends well below the cells' lowest transitions. The index is at 633 nm, from ε∞ in a finite field, with that spectrum's dispersion.", "check_against_measurements": {"summary": "Against measurements on dense films and bulk glasses of oxides and oxynitrides, this method's mean error, and its root-mean-square error in a change, were: density 1% low and 5% (45 cases); Young's modulus 18% low and 21% (29 cases); index 1% high and 3% (34 cases); dielectric constant κ 3% low and 37% (76 cases); Tauc gap 13% low and 23% (31 cases, and 1 with no value). Over amorphous materials of all sorts, they were 1% high and 2% for 50 bond lengths, and 1% high and 13% for 53 coordination numbers. No formation energy or thermal conductivity was compared.", "properties": {"density": {"bar": "met", "least_change_taken_as_resolved": "12%"}, "Young's modulus": {"bar": "missed, with an error in a change of 21% (23% among films), against a bar of 11% and 64% for predicting no change", "least_change_taken_as_resolved": "26%"}, "refractive index": {"bar": "missed, with an error in a change of 4.1% among films, against a bar of 3.5% and 19% for predicting no change", "least_change_taken_as_resolved": "7%"}, "dielectric constant κ": {"bar": "missed, with an error in a change of 37% (45% among films), against a bar of 15% and 90% for predicting no change", "least_change_taken_as_resolved": "45%"}, "Tauc gap": {"bar": "missed, with an error in a change of 23%, against a bar of 9% and 39% for predicting no change", "least_change_taken_as_resolved": "26%"}, "mean bond length": {"bar": "missed, with an error in a change of 2.7% among films, against a bar of 2% and 22% for predicting no change", "least_change_taken_as_resolved": "4%"}, "mean coordination number": {"bar": "missed, with an error in a change of 13% (15% among films), against a bar of 10% and 69% for predicting no change", "least_change_taken_as_resolved": "17%"}}}, "atoms_in_the_cell": {"Al": 28, "O": 60, "Y": 12}, "density_g_per_cm3": 3.75, "youngs_modulus_gpa": 113.971, "mean_coordination": 4.925, "mean_bond_length_angstrom": 1.994, "formation_energy_ev_per_atom": -3.418, "static_dielectric_constant": 12.234, "refractive_index": 1.763, "tauc_gap_ev": 5.851, "bulk_modulus_gpa": 88.416, "shear_modulus_gpa": 44.341, "electronic_dielectric_constant": 3.047, "hse06_gap_between_levels_at_gamma_ev": 5.226, "failures": [], "structure_from_the_learned_potential": {"cubic_cell_side_angstrom": 10.735, "positions_angstrom": {"Al": [[5.548, 9.745, 10.528], [9.334, 2.75, 0.659], [4.155, 5.091, 5.97], [2.522, 2.431, 0.235], [1.687, 5.583, 0.438], [7.711, 7.61, 9.445], [8.096, 2.414, 8.555], [7.531, 7.763, 2.571], [6.933, 10.097, 7.754], [8.667, 5.934, 4.214], [7.065, 4.832, 1.889], [4.195, 7.554, 3.121], [5.258, 6.984, 0.681], [6.24, 4.027, 4.49], [7.833, 0.133, 1.646], [0.12, 0.378, 0.875], [0.511, 4.056, 2.909], [0.301, 10.713, 5.555], [3.003, 8.329, 10.529], [7.438, 5.19, 7.02], [3.656, 6.04, 8.723], [5.087, 9.919, 5.456], [1.971, 4.031, 8.133], [6.301, 4.673, 9.679], [9.746, 6.678, 0.943], [9.807, 9.126, 3.111], [3.623, 10.115, 8.077], [1.041, 7.122, 3.183]], "O": [[10.696, 3.027, 1.667], [0.556, 7.488, 4.858], [2.968, 0.931, 7.639], [0.31, 10.128, 2.307], [8.534, 7.702, 4.053], [9.942, 4.792, 3.874], [2.524, 9.22, 9.09], [9.643, 10.022, 4.685], [1.986, 2.686, 9.277], [2.438, 8.158, 3.135], [4.05, 9.401, 0.723], [9.551, 2.598, 9.574], [5.682, 3.815, 2.586], [0.31, 9.75, 7.083], [6.745, 9.677, 6.039], [6.438, 8.181, 10.516], [3.824, 6.285, 4.454], [10.625, 5.351, 0.19], [7.874, 3.573, 1.007], [4.47, 3.752, 4.757], [10.502, 1.534, 6.205], [7.4, 5.89, 8.74], [6.527, 0.219, 0.506], [7.723, 0.942, 7.668], [7.976, 8.752, 8.168], [0.414, 4.025, 7.427], [4.005, 9.243, 6.662], [8.462, 3.827, 7.52], [6.611, 3.002, 9.247], [7.073, 0.873, 3.021], [10.734, 10.569, 9.922], [5.353, 10.264, 8.78], [8.666, 5.915, 6.002], [1.687, 3.426, 4.064], [10.42, 7.641, 2.245], [9.273, 7.494, 10.209], [1.873, 0.031, 4.777], [3.724, 1.505, 2.979], [5.184, 0.947, 5.496], [2.064, 5.415, 9.25], [6.135, 5.476, 0.462], [8.326, 9.265, 2.082], [9.2, 1.004, 1.046], [3.25, 3.701, 6.966], [10.466, 7.017, 7.805], [3.847, 6.466, 1.677], [4.729, 4.677, 8.93], [7.122, 5.353, 3.677], [1.373, 5.581, 2.407], [4.435, 9.055, 4.112], [2.575, 4.05, 0.879], [7.634, 3.046, 5.043], [4.2, 7.192, 9.897], [5.841, 7.658, 2.321], [5.951, 5.015, 6.198], [3.45, 6.387, 7.024], [8.226, 6.324, 1.741], [1.553, 7.441, 0.144], [1.759, 1.01, 0.892], [4.209, 1.984, 10.65]], "Y": [[2.662, 7.976, 5.542], [3.474, 4.529, 2.877], [9.51, 8.113, 6.19], [0.334, 8.573, 9.163], [0.587, 1.191, 8.35], [3.157, 1.958, 5.156], [2.546, 10.41, 2.644], [5.455, 1.83, 1.761], [9.964, 5.218, 8.824], [9.863, 3.555, 5.728], [4.494, 2.41, 8.572], [7.488, 0.905, 5.116]]}}, "structure_relaxed_by_dft": {"cubic_cell_side_angstrom": 10.721, "positions_angstrom": {"Al": [[5.54, 9.735, 10.511], [9.322, 2.741, 0.662], [4.144, 5.096, 5.964], [2.525, 2.418, 0.233], [1.689, 5.575, 0.442], [7.699, 7.595, 9.431], [8.094, 2.408, 8.545], [7.514, 7.754, 2.56], [6.93, 10.083, 7.74], [8.654, 5.931, 4.209], [7.053, 4.83, 1.888], [4.181, 7.543, 3.115], [5.241, 6.975, 0.68], [6.226, 4.028, 4.486], [7.825, 0.13, 1.641], [0.127, 0.368, 0.881], [0.508, 4.052, 2.906], [0.3, 10.694, 5.545], [2.988, 8.326, 10.512], [7.431, 5.177, 7.011], [3.653, 6.041, 8.713], [5.089, 9.898, 5.44], [1.971, 4.027, 8.127], [6.293, 4.664, 9.671], [9.734, 6.666, 0.94], [9.788, 9.104, 3.118], [3.625, 10.099, 8.055], [1.035, 7.112, 3.173]], "O": [[10.683, 3.004, 1.678], [0.531, 7.502, 4.837], [2.966, 0.932, 7.614], [0.313, 10.107, 2.32], [8.516, 7.698, 4.044], [9.922, 4.791, 3.858], [2.521, 9.209, 9.064], [9.613, 10.026, 4.681], [1.985, 2.683, 9.267], [2.43, 8.146, 3.127], [4.046, 9.388, 0.719], [9.542, 2.601, 9.571], [5.673, 3.814, 2.589], [0.305, 9.731, 7.069], [6.747, 9.655, 6.025], [6.427, 8.169, 10.499], [3.811, 6.276, 4.452], [10.609, 5.329, 0.201], [7.86, 3.563, 1.009], [4.461, 3.749, 4.757], [10.52, 1.536, 6.198], [7.391, 5.882, 8.733], [6.523, 0.22, 0.499], [7.728, 0.936, 7.655], [7.975, 8.736, 8.152], [0.419, 4.024, 7.418], [4.006, 9.22, 6.643], [8.462, 3.82, 7.51], [6.603, 2.996, 9.226], [7.066, 0.868, 3.019], [0.005, 10.549, 9.912], [5.352, 10.245, 8.76], [8.648, 5.909, 5.991], [1.664, 3.428, 4.084], [10.399, 7.627, 2.238], [9.262, 7.47, 10.187], [1.88, 0.005, 4.786], [3.72, 1.525, 2.979], [5.179, 0.943, 5.511], [2.067, 5.406, 9.248], [6.116, 5.465, 0.466], [8.315, 9.247, 2.07], [9.192, 0.996, 1.042], [3.247, 3.702, 6.958], [10.44, 7.003, 7.778], [3.827, 6.453, 1.67], [4.726, 4.679, 8.915], [7.109, 5.355, 3.67], [1.37, 5.57, 2.408], [4.43, 9.066, 4.08], [2.568, 4.035, 0.882], [7.627, 3.051, 5.037], [4.19, 7.191, 9.887], [5.824, 7.643, 2.318], [5.943, 5.02, 6.187], [3.426, 6.388, 7.016], [8.208, 6.316, 1.73], [1.542, 7.43, 0.14], [1.767, 0.996, 0.889], [4.211, 1.978, 10.627]], "Y": [[2.633, 7.978, 5.533], [3.469, 4.513, 2.874], [9.457, 8.117, 6.193], [0.328, 8.555, 9.136], [0.61, 1.173, 8.333], [3.147, 1.952, 5.163], [2.556, 10.399, 2.652], [5.455, 1.833, 1.755], [9.955, 5.206, 8.817], [9.881, 3.557, 5.716], [4.491, 2.411, 8.548], [7.487, 0.909, 5.113]]}}, "run_times": ["melt and quench on the learned potential PET-MAD-S 1.6 (with VASP's single points, to correct its pressure), 5 runs (100 atoms): 6,288 to 6,610 s each on 4 vCPUs (AMD EPYC).", "r²SCAN+rVV10 relaxation in VASP, 6 runs (100 atoms): 213 to 367 s each on 16 vCPUs (Intel Xeon).", "r²SCAN response to a field in VASP, 4 runs (100 atoms): 639 to 1,488 s each on 16 vCPUs (AMD EPYC, Intel Xeon).", "r²SCAN+rVV10 force constants in VASP, 4 runs (100 atoms): 425 to 696 s each on 16 vCPUs (AMD EPYC).", "r²SCAN+rVV10 elastic constants in VASP, 6 runs (100 atoms): 572 to 1,170 s each on 16 vCPUs (AMD EPYC, Intel Xeon).", "HSE06 levels in VASP, 4 runs (100 atoms): 166 to 204 s each on 16 vCPUs (AMD EPYC, Intel Xeon).", "r²SCAN optical spectrum in VASP, 4 runs (100 atoms): 491 to 944 s each on 16 vCPUs (Intel Xeon).", "melt and quench on the learned potential PET-MAD-S 1.6 (100 atoms): 6,964 s on 4 vCPUs (AMD EPYC)."]}